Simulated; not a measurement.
{"step": "AlHCl* → AlH* + Cl*", "face": "D0₂₃-ZrAl₃(110)", "about": "Part of a network of reactions for the thermal atomic layer deposition of ZrAl3 on itself. The slab was cut from the crystal at rev-vdW-DF2's lattice (a = 4.007, c = 17.296 Å), and is 8.6 Å thick, with its lowest 57% of atoms held and Al outermost. In rev-vdW-DF2 it had the lowest surface energy of 26 endings of 5 low-index faces that aren't polar, each in its smallest cell, at chemical potentials midway between those of the film's equilibria with its two neighbouring solids. In rev-vdW-DF2's tests of this slab with Cl, CO and an adatom, a finer k-mesh than the energies' moved an energy of adsorption by up to 0.03 eV (1.9%), a wider cell (where the site was the same) by 0.01 eV (0.7%), and more held layers by 0.05 eV (3.6%), where the percentages are of those energies' mean size. The film is taken to be this form of the crystal, though it may grow in another, or be amorphous.", "method": "Plane-wave PAW DFT in our DFT code. rev-vdW-DF2 made the structures and vibrations, from starts that learned potentials proposed, and r²SCAN+rVV10, optB88-vdW and RPBE are single points on those structures. optB88-vdW is close kin to rev-vdW-DF2, so their agreement shows little, and RPBE has no dispersion, so it binds large fragments too weakly. A star marks what is adsorbed. Each fragment is alone in its cell on a clean face, where a film that grows is crowded and rough. Energies are electronic, with no zero-point energy unless they say so. The slab is Al66Zr18, with its lowest 48 atoms held, in a cell of 1.47 nm² by 25 Å, with a dipole correction. Its k-mesh is 2×2 shifted for structures and 3×3 shifted for energies, which are extrapolated from a Gaussian smearing of 0.2 eV. Each energy had a search for lower electronic states. rev-vdW-DF2's also tested for a magnet, and the other methods have spin only where it found one. Wavenumbers are with the slab held still, so by the reduced mass the stretch of a bond to one of its atoms is too low, by up to about half where that atom is much the lighter. Reactants and products are each at their lowest found, and apart, from runs that aren't among those timed here. Atoms count as bonded within 1.22 times the sum of their covalent radii plus 0.1 Å, and hollows of different stacking aren't told apart.", "search": "The learned potential PET-MAD began 18 scans and 40 guesses with the bonds half made, and refined the lowest, which it also tried at 24 other places. Another learned potential climbed from 32 copies of the lowest tops. DFT tried 2 of the lowest paths, and a lower one may exist. Moves between sites and conformers are taken to be faster than the step. One calculator jumped between all these structures, which is the likely cause of any warning on its trajectory's energy.", "known_errors": ["Against 15 barriers of small molecules on Ru, Rh, Ir and NiAl, derived from measurements (three are those of functionals that match molecular beams, one of them RPBE), the mean absolute error was 0.41 eV (46% of the mean size) in rev-vdW-DF2, 0.50 (55%) in r²SCAN+rVV10, 0.35 (39%) in optB88-vdW and 0.16 (18%) in RPBE. On average rev-vdW-DF2 put the 7 from the gas 0.56 eV (77%) too low, the 5 splittings on the surface 0.29 eV (31%) too low and the 3 recombinations 0.28 eV (22%) too high. In rev-vdW-DF2, 29 differences between them of over 0.2 eV (0.87 on average) were 58% off, and 86% had the right sign. So rev-vdW-DF2 missed our pass mark (0.2 eV and 25%, with differences under 50% off and 85% right in sign). RPBE met it. Trends between faces are barely tested. No measured case had a halogen, a precursor or a large ligand, or was on Mo or a silicide.", "In all 26 whole reactions that were checked against tabulated enthalpies (of metal halides, carbonyls and RuO₄), all four methods put the way from the gaseous precursor to the film too far uphill, by a mean 1.6 to 1.9 eV a molecule (47% to 57% of the mean size). Their spread doesn't show this error, and how it's shared among the steps is unknown.", "A random 162 steps were searched again on PET-MAD alone, about three times as hard and from another seed. In rev-vdW-DF2 its top was over 0.1 eV lower (about 14% of a typical barrier) in 24, and that much higher in 11. Only 10 of the lower ones were converged saddles that lead to the products, and those were at most 0.5 eV lower.", "As a test of the program alone, VASP made r²SCAN+rVV10 single points on the same structures for 1099 steps of smaller fragments without spin. Its barriers differed from our DFT code's by a mean 0.004 eV (0.6% of their mean size), and by at most 0.03."], "outcome": "The top is a saddle that was converged on DFT's forces, with a negative curvature along its mode. DFT relaxations from its two sides gave the structures before and after it. Those could stop at 0.05 eV/Å, so either may be a shelf and no true minimum.", "top_above_the_reactants_eV": {"rev-vdW-DF2": 0.22, "r²SCAN+rVV10": 0.3, "optB88-vdW": 0.23, "RPBE": 0.31, "range": "0.09 eV, 34% of their mean size (0.08 eV without RPBE)"}, "reaction_energy_eV": {"rev-vdW-DF2": -0.02, "r²SCAN+rVV10": -0.06, "optB88-vdW": 0.01, "RPBE": 0.04, "range": "0.10 eV, of values near zero (0.07 eV without RPBE)", "signs": "differ, but only by RPBE's"}, "rates": {"about": "By transition-state theory, at kT/h over the highest in free energy of the top and the two sides, with no tunnelling, diffusion or count of equivalent paths. Where two fragments meet, a constant is per site, and is to be multiplied by both coverages. The adsorbate's atoms vibrate harmonically on a rigid slab, with imaginary modes and those under 50 cm⁻¹ raised to that, which understates the entropy of what is loosely bound.", "°C": [200, 300, 400], "forward": {"rev-vdW-DF2_zero_point_change_to_the_top_eV": -0.04, "rev-vdW-DF2_prefactor_over_the_top_at_300_°C_per_s": "5.1e+12", "log10_rate_constant_per_s": {"rev-vdW-DF2": [10.7, 11.1, 11.4], "r²SCAN+rVV10": [9.9, 10.4, 10.8], "optB88-vdW": [10.6, 11.0, 11.3], "RPBE": [9.7, 10.3, 10.7], "range": [1.0, 0.8, 0.7], "range_without_RPBE": [0.8, 0.7, 0.6]}}, "backward": {"rev-vdW-DF2_zero_point_change_to_the_top_eV": 0.0, "rev-vdW-DF2_prefactor_over_the_top_at_300_°C_per_s": "5.9e+12", "log10_rate_constant_per_s": {"rev-vdW-DF2": [10.2, 10.7, 11.0], "r²SCAN+rVV10": [9.1, 9.7, 10.2], "optB88-vdW": [10.4, 10.8, 11.1], "RPBE": [9.9, 10.4, 10.8], "range": [1.3, 1.1, 0.9], "range_without_RPBE": [1.3, 1.1, 0.9]}}}, "in_rev-vdW-DF2": {"apart": {"AlHCl*": "Al to 3 Al and 1 Zr; H to 1 Al", "AlH*": "Al to 5 Al", "Cl*": "Cl to 2 Al"}, "along_the_path": {"before": {"eV_against_the_top_on_the_structures_mesh": -0.15, "parting_Al1–Cl2_Å": 2.37, "bonded": "Al to 4 Al and 1 Zr; Cl to 1 Al"}, "top": {"eV_against_the_top_on_the_structures_mesh": 0.0, "parting_Al1–Cl2_Å": 3.1, "bonded": "Al to 4 Al and 1 Zr; Cl to 1 Al"}, "after": {"eV_against_the_top_on_the_structures_mesh": -0.16, "parting_Al1–Cl2_Å": 4.02, "bonded": "Al to 3 Al and 1 Zr; Cl to 2 Al"}}, "at_the_top": {"bonds_to_the_slab_Å": {"Al1–Zr(s)": [2.7], "Al1–Al(s)": [2.93, 2.94, 2.96, 2.99], "Cl2–Al(s)": [2.25]}, "own_bonds_Å": {"Al1–H3": 1.59}, "bader_charge_e": -0.88, "bader_charges_e": {"Al1": 0.64, "Cl2": -0.83, "H3": -0.69}, "work_function_eV": {"clean": 4.21, "with_it": 4.52}, "d_band_centre_of_the_bonded_atoms_when_clean_eV": 1.24, "largest_move_of_a_slab_atom_Å": 0.14, "wavenumbers_cm-1": "72i 56 71 146 252 266 357 441 1855", "structure_Å": "Al1 0.00 0.00 1.20; Cl2 -0.13 -2.94 2.16; H3 -0.01 0.38 2.75; Zr(s) 0.07 -0.16 -1.49; Al(s) 2.62 -0.64 0.03; Al(s) 0.66 -2.62 0.08; Al(s) -2.56 0.38 -0.29; Al(s) -0.53 2.48 -0.32"}}, "run_times": ["a search for a fragment's poses with the learned potential PET-MAD (87 atoms): 334 s on 16 vCPUs (Intel Xeon).", "a search for a step's saddles with the learned potential PET-MAD (87 atoms): 615 s on 16 vCPUs (AMD EPYC).", "rev-vdW-DF2 search for a saddle and its ends in our DFT code, with the learned potential PET-MAD choosing the steps (87 atoms): 459 s on 16 vCPUs (Intel Xeon).", "rev-vdW-DF2 relaxation of a slab in our DFT code (84 atoms): 34 s on 16 vCPUs (Intel Xeon).", "rev-vdW-DF2 single point on a slab in our DFT code, with a search for lower electronic states, 3 runs (84 to 87 atoms): 63 to 725 s each on 16 vCPUs (AMD EPYC, Intel Xeon).", "r²SCAN+rVV10 single point on a slab in our DFT code, with a search for lower electronic states, 2 runs (84 to 87 atoms): 99 to 182 s each on 16 vCPUs (AMD EPYC, Intel Xeon).", "optB88-vdW single point on a slab in our DFT code, with a search for lower electronic states, 2 runs (84 to 87 atoms): 40 to 56 s each on 16 vCPUs (AMD EPYC).", "RPBE single point on a slab in our DFT code, with a search for lower electronic states, 2 runs (84 to 87 atoms): 31 to 59 s each on 16 vCPUs (AMD EPYC, Intel Xeon).", "searches for saddles and their ends with a learned potential, and not DFT (87 atoms): 12 s on one shared H100.", "rev-vdW-DF2 force constants of an adsorbate by finite differences in our DFT code (87 atoms): 240 s on 16 vCPUs (AMD EPYC)."]}